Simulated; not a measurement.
{"formula": "SrCaPd", "space_group": "P2_1/m", "property": "orbital make-up of the electronic states", "method": {"name": "r²SCAN+rVV10, with Löwdin's projections of the states", "program": "our DFT code", "known_error": "In our tests on 61 crystals, our DFT code and VASP agreed within 0.05 eV on a centre and 1 point on a share nine times in ten, but another choice of orbitals often changes a share by 10 to 60% of itself, and typically moves a centre by 0.1 eV, or by 0.3 for an early metal's d and 0.7 for a metal's p."}, "notes": ["Our DFT code projects the states on free atoms' orbitals, made orthogonal by Löwdin's method, and our own script averages over energy, so counts and shares are approximate.", "A shell's centre is the mean energy of the middle 80% of its filled states, over all its element's atoms, and its marks are the means around their 10% and 90% points. Its count includes its share of the bonds, so a formally empty shell has one too.", "Energies are from the Fermi level, and states are counted down to −12 eV. A shell may have gaps between its marks, so its centre is a mean and needn't be a level. Weight in a distant band can pull a mark far out, and the centre too.", "Densities of states are of both spins, and are converged to about 5%, except beside narrow peaks and in dips. Those at the Fermi level are averaged over about 0.1 eV, so beside a steep edge they take in its tail.", "The rest of the states lies in shells that aren't named, such as most elements' outer s, or in no orbital, as between the atoms. Most metals' empty p shells aren't projected on, so their neighbours' counts and shares take in part of that weight.", "The empty d shells of Sr and Ca are projected on for the shares, and not for the counts.", "The d shells of Sr and Ca are wide enough to take in part of the neighbours' states, so their weight at the Fermi level can be too high."], "caution": "The crystal's structure or ground state is in some doubt; see the notes after the results.", "structure": {"cell": {"a": 5.862, "b": 4.39, "c": 8.004, "beta": 100.05}, "sites": [["Sr", "2e", 0.2103, 0.25, 0.3231], ["Ca", "2e", 0.3231, 0.25, 0.8562], ["Pd", "2e", 0.8493, 0.25, 0.9576]], "relaxed_in": "r²SCAN+rVV10", "starting_structure": "a calculated one from the Alexandria database"}, "values": {"filled_shells": {"Pd 4d": {"electrons_per_atom": 9.7, "centre_eV": -2.9, "lower_mark_eV": -3.6, "upper_mark_eV": -2.0}}, "states_at_the_fermi_level_per_eV_per_atom": 0.49, "mean_states_per_eV_per_atom_in_ranges_from_the_fermi_level": {"−1.5 to 0 eV": 0.52, "−0.3 to 0 eV": 0.48, "0 to 0.3 eV": 0.52, "0 to 1.5 eV": 0.88}, "shares_at_the_fermi_level_percent": {"Sr 4d": 40, "Ca 3d": 21, "Pd 4d": 5, "the rest": 34}, "states_at_the_fermi_level_per_eV_per_atom_of_its_element": {"Sr 4d": 0.59, "Ca 3d": 0.31, "Pd 4d": 0.069}}, "ground_state": {"method": "r²SCAN+rVV10", "program": "our DFT code", "energy_above_hull_meV_per_atom": 22, "magnetic_order": "ferromagnetic", "kind_of_order_is_decided_in_this_method": false}, "notes_on_the_results": {"notes": ["Within 1.5 eV of the Fermi level the density of states, per eV and atom and averaged over about 0.1 eV, is highest (1.36) at +1.40 eV. Within 1.5 eV of the Fermi level it is lowest (0.44) at the lower end of that range.", "The remaining notes are on the crystal's structure and ground state.", "The magnetic order is undecided, since no order with opposed spins was tried. DFT often gives a metal weak moments that the real one lacks, so this one's may not be real."]}, "run_times": {"this_property": ["Our DFT code, r²SCAN+rVV10 single point with density of states, 2 runs (6 atoms, 240 k-points, 1,620-point k-mesh for the density of states, spin-polarised): 64 s to 2.3 min each on 16 vCPUs.", "Of these, the runs added for the analysis of the shells (methods run: r²SCAN+rVV10) used 17 vCPU-minutes.", "Of these, the runs added for the analysis of the Fermi level (methods run: r²SCAN+rVV10) used 37 vCPU-minutes.", "A calculation may also rest on runs that weren't added for it."]}}